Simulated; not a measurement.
{"formula": "Fe3Ir4", "space_group": "I4/mmm", "property": "phonon-limited electrical resistivity", "method": {"name": "Harmonic phonons and their coupling to each spin's electrons by linear response in PBEsol, without spin–orbit coupling, and then the Boltzmann equation with the spins held in the ground state's order, whose result our own script scales to the converged plasma energies", "program": "dft", "known_error": "It leaves out magnons and disorder of the spins, and in our tests it gave 0.24 to 0.79 times the measured resistivities of seven magnets that are ordered at 300 K, and Fe's current a polarisation of 21%, against 77% measured in a film (arXiv:2412.20531)."}, "notes": ["Its metals are perfectly ordered here, and a real alloy of them may not be. The resistivity is the ordered model's. Scattering by disorder is left out, and can far outweigh the phonons', so the disordered alloy's may be many times higher.", "The mesh of phonons stands for a supercell 18 Å wide.", "Magnons and disorder of the spins are left out. They add to the resistivity and mix the two spins' currents, the more so the nearer the ordering temperature is, which isn't calculated here. Spin–orbit coupling, which mixes the spins, is left out too, and may matter with Ir.", "A magnet's phonons are interpolated plainly, with no correction from the mesh for the Fermi surface, which can put λ a fifth or more off.", "These numbers are for spins that are held in order, which can itself make directions differ. If the real crystal orders only below 300 K, or not at all, then at 300 K its current isn't polarised, and any disordered moments may scatter more than the phonons do.", "It's in PBEsol since we don't run r²SCAN's linear response on magnets.", "The remaining notes are on the crystal's structure and ground state.", "r²SCAN puts the magnetic metals Cr, Fe and Co too low in energy beside many of their compounds, so one that has been made can seem unstable, most of all where that element is among its competing phases.", "r²SCAN can give a metal moments that are too large, or that the real one lacks, and can choose the wrong order."], "caution": "Some of these results are doubtful; see the notes after them.", "values": {"resistivity_300K_microohm_cm": 26, "resistivity_by_axis_300K_microohm_cm": {"a": 21, "c": 46}, "current_weighted_mean_free_path_300K_nm": 2.8, "currents_spin_polarisation_towards_the_majority_percent": 17, "largest_size_of_that_polarisation_along_any_direction_percent": 32, "carriers_by_spin": {"majority": {"plasma_energy_eV": 4.1, "states_at_fermi_level_per_eV_per_atom": 0.57, "electron_phonon_coupling_lambda": 0.66, "transport_electron_phonon_coupling": 0.69}, "minority": {"plasma_energy_eV": 4.2, "states_at_fermi_level_per_eV_per_atom": 0.7, "electron_phonon_coupling_lambda": 1.08, "transport_electron_phonon_coupling": 1.01}}}, "structure": {"cell": {"a": 2.771, "c": 24.396}, "sites": [["Fe", "2a", 0, 0, 0], ["Fe", "4e", 0, 0, 0.2813], ["Ir", "4e", 0, 0, 0.1507], ["Ir", "4e", 0, 0, 0.4283]], "relaxed_in": "r²SCAN", "starting_structure": "a calculated one from the Alexandria database"}, "ground_state": {"method": "r²SCAN", "program": "dft", "energy_above_hull_meV_per_atom": 140, "magnetic_order": "ferrimagnetic", "kind_of_order_is_decided_in_this_method": false}, "notes_on_the_results": {"notes": ["The values aren't for the structure given, but for the one to which it relaxes again in PBEsol, where its volume is 5.0% smaller and its cell's proportions change by 5%. The moments within its atoms' spheres are 40% below the ground state's, and its net moment is 2.38 μB per formula unit, against the ground state's 2.80.", "The resistivity that is given without an axis is the inverse of the conductivity's mean over directions, any mean free path is a mean too, and each plasma energy a root mean square. The mean free path is so short that a real crystal's resistivity would begin to saturate.", "The current is shared between the spins by Ziman's formula, as if only phonons scattered, and no collision flipped a spin. Its polarisation is then +17% in the mean over directions, and runs from +13% to +32% with the direction.", "Any mean free path isn't scaled to the converged plasma energies, and its convergence wasn't checked. With an eighth of the points on the mesh for the Fermi surface, the resistivity differs by up to 2%. For any spin that carries much of the current, the full mesh's density of states is within 3% of the converged one. There were 2 runs, in which the phonons' mesh, the k-points and the Fermi surface's mesh stood for supercells of the following widths. At 13, 27 and 80 Å, some phonons came out imaginary between the calculated wavevectors. The run at 18, 36 and 109 Å gave this result. Since another run had very soft or imaginary phonons, the crystal may be nearly unstable, and the result is rougher than usual. The phonons were calculated directly at none of the wavevectors that would double the primitive cell, so an instability there could be missed.", "The remaining notes are on the crystal's structure and ground state.", "The magnetic order is undecided, since the lowest states are too close to rank with confidence."]}, "run_times": {"this_property": ["PBEsol single point, 2 runs (7 atoms, spin-polarised): 9 s (121 k-points) and 26 s (968 k-points) on 4 vCPUs (Intel Xeon).", "PBEsol relaxation (7 atoms, 400 k-points, spin-polarised, 7 steps): 30 s on 4 vCPUs (Intel Xeon).", "PBEsol DFPT electron–phonon coupling with its ground state and Boltzmann resistivity, stopped early after an imaginary phonon (7 atoms, 200 k-points, 25-point q-mesh, spin-polarised): 68 min on 60 vCPUs (Intel Xeon).", "PBEsol DFPT electron–phonon coupling with its ground state and Boltzmann resistivity (7 atoms, 392 k-points, 49-point q-mesh, 10,584-point fine k- and q-mesh, spin-polarised): 3.2 h on 60 vCPUs (Intel Xeon).", "Together these used 261 vCPU-hours."]}}